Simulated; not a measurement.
{"formula": "YBi3S6", "space_group": "P2_1/m", "property": "orbital make-up of the electronic states", "method": {"name": "r²SCAN+rVV10, with Löwdin's projections of the states", "program": "our DFT code", "known_error": "In our tests on 61 crystals, our DFT code and VASP agreed within 0.05 eV on a centre and 1 point on a share nine times in ten, but another choice of orbitals often changes a share by 10 to 60% of itself, and typically moves a centre by 0.1 eV, or by 0.3 for an early metal's d and 0.7 for a metal's p."}, "notes": ["Our DFT code projects the states on free atoms' orbitals, made orthogonal by Löwdin's method, and our own script averages over energy, so counts and shares are approximate.", "A shell's centre is the mean energy of the middle 80% of its filled states, over all its element's atoms, and its marks are the means around their 10% and 90% points. Its count includes its share of the bonds, so a formally empty shell has one too.", "Energies are from the valence-band top, and states are counted down to −17 eV. A shell may have gaps between its marks, so its centre is a mean and needn't be a level. Weight in a distant band can pull a mark far out, and the centre too.", "The shares of the highest filled and the lowest empty state are means over any states that are degenerate with them. Those within 0.3 eV can differ, since a flatter band nearby can outweigh that state.", "The rest of the states lies in shells that aren't named, such as most elements' outer s, or in no orbital, as between the atoms. Most metals' empty p shells aren't projected on, so their neighbours' counts and shares take in part of that weight.", "The d shell of Y is wide enough to take in part of the neighbours' states, so its weight in the filled states can be too high.", "These states are calculated without spin–orbit coupling, which would split Bi 6p.", "The remaining notes are on the crystal's structure and ground state.", "Without spin–orbit coupling, the gap in r²SCAN+rVV10 of a compound of Pb, Bi or Po can be far wider than the real one, as it is in PbTe and Bi₂Te₃.", "With spin–orbit coupling a gap in r²SCAN+rVV10 is usually too narrow, so it needn't be nearer the real one than the gap without."], "structure": {"cell": {"a": 11.54, "b": 3.937, "c": 11.412, "beta": 104.89}, "sites": [["Y", "2e", 0.1848, 0.25, 0.0367], ["Bi", "2e", 0.334, 0.25, 0.4236], ["Bi", "2e", 0.589, 0.25, 0.1548], ["Bi", "2e", 0.9865, 0.25, 0.6936], ["S", "2e", 0.1174, 0.25, 0.4669], ["S", "2e", 0.254, 0.25, 0.8075], ["S", "2e", 0.5951, 0.25, 0.4167], ["S", "2e", 0.6198, 0.25, 0.9331], ["S", "2e", 0.7897, 0.25, 0.7707], ["S", "2e", 0.9598, 0.25, 0.1046]], "relaxed_in": "r²SCAN+rVV10", "starting_structure": "a calculated one from the Alexandria database"}, "values": {"filled_shells": {"Y 4d": {"electrons_per_atom": 1.7, "centre_eV": null, "lower_mark_eV": null, "upper_mark_eV": -1.1}, "Bi 6s": {"electrons_per_atom": 1.9, "centre_eV": -10.16, "lower_mark_eV": -13.9, "upper_mark_eV": -3.2}, "Bi 6p": {"electrons_per_atom": 2.2, "centre_eV": null, "lower_mark_eV": null, "upper_mark_eV": -1.8}, "S 3p": {"electrons_per_atom": 4.7, "centre_eV": -2.45, "lower_mark_eV": -4.9, "upper_mark_eV": -0.9}}, "shares_within_0.3_eV_of_the_valence_band_top_percent": {"S 3p": 82, "Bi 6s": 9, "Bi 6p": 5, "Y 4d": 1, "the rest": 3}, "shares_within_0.3_eV_of_the_conduction_band_bottom_percent": {"Bi 6p": 65, "S 3p": 13, "Y 4d": 4, "Bi 6s": 1, "the rest": 17}, "shares_of_the_highest_filled_state_percent": {"S 3p": 85, "Bi 6s": 7, "Bi 6p": 5, "the rest": 3}, "shares_of_the_lowest_empty_state_percent": {"Bi 6p": 68, "S 3p": 9, "Y 4d": 2, "the rest": 21}}, "ground_state": {"method": "r²SCAN+rVV10", "program": "our DFT code", "energy_above_hull_meV_per_atom": 19, "magnetic_order": "none"}, "notes_on_the_results": {"notes": ["Part of Y 4d lies far down, among the s bands, which pull its lower mark down to −12.2 eV, and can pull its centre too, which comes out at −3.66 eV, so neither is given as a value.", "Part of Bi 6p lies far down, among the s bands, which pull its lower mark down to −12.4 eV, and can pull its centre too, which comes out at −4.50 eV, so neither is given as a value."]}, "run_times": {"this_property": ["Our DFT code, r²SCAN+rVV10 single point with density of states (20 atoms, 63 k-points, 350-point k-mesh for the density of states): 53 s on 16 vCPUs (AMD EPYC)."]}}